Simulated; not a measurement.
{"formula": "Sr3W2O9", "space_group": "C2/c", "property": "point defect", "of": {"defect": "Sr on W's site"}, "method": {"name": "r²SCAN supercell at one k-point, searched from several starting structures in PBEsol, corrected for its size, and set against HSE06's band edges", "program": "VASP 6.6.1, with our DFT code for the band edges and the permittivity, and pydefect 0.10.1 for the correction", "known_error": "This sort of defect wasn't checked systematically, but donors' levels deeper than 0.1 eV were 0.4 eV from measured ones on average, and anion vacancies' 0.6 eV; formation energies were 0.5 eV off for Schottky and Frenkel pairs, nearly all in halides, and a like calculation of neutral oxygen vacancies was 0.8 eV off."}, "notes": ["Charges from +4 to −4 were calculated, in a supercell of 84 atoms whose images lie 9.7 Å apart. There, at one mean-value k-point, away from Γ, VASP relaxed 28 defect structures with PBEsol, and then, with r²SCAN, the best at each charge that the defect held. A relaxation stops, often at its first step in the second functional, once it is predicted to gain under 4 meV more in the first or 8 meV in the second, and that gain is counted. One that runs out of steps may have up to 50 meV left. The size correction (after Kumagai and Oba) uses a static permittivity of 20 to 72 by axis.", "The band edges are HSE06's, by our DFT code, 4.3 eV apart. Aligned by the mean electrostatic potential, HSE06's valence-band top lies 0.73 eV below r²SCAN's, and its conduction-band bottom 0.36 eV above r²SCAN's, whose gap is 3.20 eV with the supercell's settings. These values leave out spin–orbit coupling, which narrows the ground state's gap by 0.07 eV. Unless it is said below, a deep level stays put while those edges move, so its depth changes by that edge's shift.", "The remaining notes are on the crystal's structure and ground state.", "The measured crystal that matches it was made under high pressure, and may be only metastable at normal pressure.", "In a wide-gap oxide of Ti, V, Nb, Ta, Mo or W, the gap in r²SCAN is typically 0 to 15% below the measured edge of absorption, by our tests."], "caution": "Some of these results are doubtful; see the notes after them.", "values": {"stable_charges": null, "transition_levels": null}, "structure": {"cell": {"a": 9.666, "b": 5.585, "c": 13.778, "beta": 103.15}, "sites": [["Sr", "4e", 0, 0.2405, 0.25], ["Sr", "8f", 0.1036, 0.2517, 0.5629], ["W", "8f", 0.1988, 0.259, 0.844], ["O", "4e", 0, 0.7472, 0.25], ["O", "8f", 0.1163, 0.2061, 0.0906], ["O", "8f", 0.1202, 0.4829, 0.9124], ["O", "8f", 0.158, 0.0075, 0.4061], ["O", "8f", 0.2441, 0.4295, 0.2614]], "relaxed_in": "r²SCAN", "starting_structure": "a measured one from the Crystallography Open Database"}, "ground_state": {"method": "r²SCAN", "program": "our DFT code", "energy_above_hull_meV_per_atom": 17, "magnetic_order": "none"}, "notes_on_the_results": {"notes": ["The defect's levels aren't settled, since at a charge of 0 and −2 a run didn't finish or didn't settle.", "The study goes on without counting those runs of the defect, so none of the numbers below is settled. As the Fermi level rises through the gap, the defect's charge goes from +3 to +2, then +1, then 0, then −1, then −3, then −4. (+3/+2) lies 0.91 eV above the valence-band top and 3.38 eV below the conduction-band bottom. (+2/+1) lies 1.83 eV above the valence-band top and 2.46 eV below the conduction-band bottom. (+1/0) lies 1.90 eV above the valence-band top and 2.40 eV below the conduction-band bottom. (0/−1) lies 2.21 eV above the valence-band top and 2.08 eV below the conduction-band bottom. (−1/−3) isn't settled: it comes out 2.44 eV above the valence-band top and 1.86 eV below the conduction-band bottom, but would move towards the trapped hole's level by as much as that one is too deep, divided by its change of charge. The crossing (−1/−4) doesn't depend on that, and lies 2.46 eV above the valence-band top. (−3/−4) lies 2.52 eV above the valence-band top and 1.78 eV below the conduction-band bottom: its hole traps itself on a single O (one with 5 Sr neighbours). That comes from the closed shell's own orbital, counted from the band edge, which avoids the self-interaction that spreads such a carrier. This level moves with that edge, so HSE06's shift is no part of its depth.", "At a charge of −4, it has 6 O at 2.27 to 2.48 Å, where W had 6 O at 1.80 to 2.18 Å, and lies 0.3 Å off the site. At a charge of −1, with one unpaired electron and 74% of the atoms' spin on one O, it has 6 O at 2.24 to 2.64 Å, where W had 6 O at 1.80 to 2.18 Å, and lies 0.5 Å off the site, and one O atom has moved 1.2 Å away from the defect's site. At a charge of 0, it has 6 O at 2.24 to 2.70 Å, where W had 6 O at 1.80 to 2.18 Å, and lies 0.6 Å off the site, and 2 O atoms have moved 1.2 Å away from the defect's site. At a charge of +1, with one unpaired electron and 76% of the atoms' spin on one O, it has 7 O at 2.37 to 2.83 Å, where W had 6 O at 1.80 to 2.18 Å, and lies 0.5 Å off the site, and 2 O atoms have moved 1.2 Å away from the defect's site. At a charge of +2, it has 9 O at 2.47 to 2.93 Å, where W had 6 O at 1.80 to 2.18 Å, and lies 0.5 Å off the site, and 3 O atoms have moved 1.2 to 1.3 Å away from the defect's site. At a charge of −3 the defect has the trapped hole. 67% of its orbital is on one O, with 9% on another O and 7% on one Sr nearby. The first O's 5 bonds to Sr, of 2.25 to 3.15 Å, lengthen by between 0.01 and 0.33 Å. The O moves 0.20 Å relative to those neighbours.", "Formation energy, not settled: 5.04 eV with the Fermi level in mid-gap (0.40 eV at the valence-band top and −2.54 eV at the conduction-band bottom), under the conditions of growth that favour the defect most, with chemical potentials, counted from the elements at 0 K, of −5.28 eV for Sr and −7.66 eV for W, in equilibrium with O₂ gas at 1000 K and 1 bar and solid Sr₇W₄O₁₉ from the Materials Project. Under the conditions that favour it least, it costs 5.10 eV more. Where the energy is below zero, the defect would form until it had moved the Fermi level. These energies put the crystal 17 meV per atom above its competing phases of other formulas, which is within the functional's error, so it is taken as level with them, which narrows the chemical potentials' range or fixes them.", "At a charge of −1 the defect can capture a hole from the valence-band top, which frees 2.21 eV. Its luminescence isn't settled, since its levels aren't, so these numbers are only for information. The atoms then move, by 5.9 amu^½ Å in mass-weighted distance, and give 1.97 eV to phonons, so the emission peaks at 0.24 eV. Of that relaxation, 0.32 eV is the correction for the cell's size, mostly for the ions' polarisation beyond it. The motion and its forces are only those within the cell. By the forces that set off that motion, the phonons' mean energy is 21 meV, and so the Huang–Rhys factor is 96. That makes the band 0.48 eV wide at half its height in the cold, and 0.77 eV at 300 K. The two states' parabolas cross 0.01 eV up, which is the classical barrier to capture without light. Any error in HSE06's gap passes into these energies.", "At a charge of 0 and −2 at least one starting structure didn't settle, or rearranged the whole cell, and is left out.", "This Sr has no valence electron left to give once the defect's charge is −4, so at 0 and +2 the further holes are on the host's atoms, some of which may have formed a new bond. Only the nearest neighbours are listed, so longer bonds may be left out."]}, "run_times": {"this_property": ["Our DFT code, r²SCAN single point (28 atoms, 30 k-points): 15 s on 4 vCPUs (Intel Xeon 6975P-C).", "Our DFT code, HSE06 single point with band energies (28 atoms, 15 k-points, bands at 5 k-points): 2.0 min on 16 vCPUs (AMD EPYC).", "Our DFT code, r²SCAN single point with band energies (28 atoms, 54 k-points, bands at 4 k-points): 16 s on 4 vCPUs (AMD EPYC 9R45).", "Our DFT code, r²SCAN DFPT Γ-point phonons, permittivity and Born charges with their ground state (28 atoms, 30 k-points, further k-points of its own for the field's response): 6 s on one H100 GPU.", "Our DFT code, r²SCAN DFPT Γ-point phonons with their ground state (28 atoms, 120 k-points): 3.7 min on 16 vCPUs (Intel Xeon).", "pydefect, finite-size charge corrections, 42 runs: 2 to 6 s each on 4 vCPUs, summing to 1.9 min.", "Its runs, timed or not, include those on the perfect crystal, and any on an element, but not those behind its hull of competing phases."]}}